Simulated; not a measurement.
{"material": "amorphous Tm₀.₆Ga₀.₄O₁.₅ on InGaAs₂", "family": "amorphous insulators on silicon, germanium and other cubic channels", "design": {"channel": "InGaAs2", "host": "Tm", "guest": "Ga", "share": 0.4, "nitrogen": 0}, "what": "one periodic stack of amorphous Tm₀.₆Ga₀.₄O₁.₅ and InGaAs₂(001), with two interfaces", "formula": "Ga48In24Tm36As40O102", "method": "A stack is periodic, with two abrupt interfaces on InGaAs₂(001), and has no native oxide, interlayer, hydrogen or fixed charge. Both of the channel's faces end in Ga and In. The insulator has just enough extra anions to take the electrons of the faces' cut bonds. The channel is an unstrained, ordered cell of eight atoms, and not a random alloy. The insulator was melted and quenched between the faces by the learned potential PET-MAD, with every mass set to 25 u, under restraints that keep the channel whole, its back bonds free of anions, the anions apart and the film unpolarised. Then r²SCAN relaxed it for up to about eight steps at one k-point, with the channel's inner planes held, and lined up the two sides by the potentials at their atoms. The insulator's edges are medians over 6 cells of the glass alone, which PET-MAD quenched and r²SCAN relaxed. They are from PBE0 with 1/ε∞ of exact exchange, in one snapshot of PET-MAD's zero-point and 300 K vibrations. The channel's edges are HSE06's at r²SCAN's lattice, with the valence edge raised as spin–orbit coupling raises r²SCAN's. The code is our DFT code, but for the channel's lattice and spin–orbit shift and the glass's ε∞, which are VASP's.", "check_against_measurements": {"summary": "This method failed its check, against internal photoemission from one group on 12 channels and photoemission from seven groups on silicon. Between channels, a change in the insulator's conduction edge over the channel's valence edge was 0.68 eV off (root mean square), where 0.5 was allowed and predicting no change gives 0.70. A change of insulator was 0.69 eV off for electrons, against 0.64, and 0.87 for holes, against 0.92. Without silica, both were about twice as far off as predicting no change. Against internal photoemission, the conduction edges of insulators other than silica lay 0.5 eV too low on silicon, on average, and 0.5 eV too high on germanium. Barriers for holes were 0.7 eV too high on average, and Al₂O₃'s and HfO₂'s on silicon 0.9 to 2.3 eV too high. Nine of the alloy channels weren't compared, SiGe among them. The channel's gap, which the barrier for electrons subtracts, is unchecked, as are the density, the permittivity and the bonds.", "properties": {}}, "known_limit": "Where our DFT code holds a lanthanide's 4f shell in the core, it uses pslibrary's PAW files with an added f projector. That projector was set by agreement with VASP, so a repeat in VASP isn't wholly independent.", "caveats": ["The potential feels no long-range field, and it sets where the ions near the interface end up, and so the interface's dipole. Melting eight pairs again in r²SCAN moved their mean barriers by up to 0.7 eV, and the standard errors leave that out.", "A stack has a gap if r²SCAN gives it over 0.3 eV at its one k-point. The others are averaged in, and the mean is unsound if they are the majority.", "The learned potential treated Tm as Lu. DFT has Tm with its 4f shell in the core, so the edges leave out any 4f levels.", "By our own rule, a cell is partly crystallised if its cations' strongest Bragg peak is over half a perfect crystal's. Glassy ones have 0.15 to 0.4 of it, and some lie between.", "The hybrid's gaps of these glasses can miss those of real films by about 2 eV either way. Silica's is 9.9 eV against a measured 8.9 (Afanas'ev and Stesmans, 2000)."], "this_stack": {"electron_barrier_ev": 2.012, "hole_barrier_ev": 2.704, "r2scan_gap_at_one_k_point_ev": 1.477}, "mean_of_all_stacks": {"electron_barrier_ev": 2.121, "hole_barrier_ev": 2.596, "percent_with_a_gap": 100.0}, "partly_crystallised": false, "strongest_bragg_peak_of_the_cations": 0.193, "mean_atom_of_the_channel_faces": {"bonds_to_insulator_anions": 2.188, "bonds_to_insulator_cations": 0.125, "bonds_along_the_face": 0.0, "share_with_under_four_bonds": 0.0}, "largest_force_left_ev_angstrom": 0.288, "quench_ps": 14.4, "structure_from_learned_potential": {"lattice_angstrom": [[11.782, 0.0, 0.0], [0.0, 11.782, 0.0], [0.0, 0.0, 32.052]], "sites_fractional": [["Ga", 0.9958, 0.0215, 0.4545], ["In", 0.2106, 0.2402, 0.4758], ["Ga", 0.0159, 0.4931, 0.4538], ["In", 0.2762, 0.7889, 0.4599], ["Ga", 0.4893, 0.9933, 0.4494], ["In", 0.7754, 0.3134, 0.4707], ["Ga", 0.4847, 0.5261, 0.4574], ["In", 0.7803, 0.7691, 0.4626], ["As", 0.1283, 0.3632, 0.4128], ["As", 0.3706, 0.138, 0.4169], ["As", 0.1186, 0.8868, 0.4147], ["As", 0.3788, 0.6443, 0.4101], ["As", 0.6098, 0.3852, 0.4187], ["As", 0.874, 0.154, 0.417], ["As", 0.6246, 0.8705, 0.412], ["As", 0.8903, 0.6264, 0.414], ["Ga", 0.9997, 0.2521, 0.3672], ["In", 0.2556, 0.007, 0.3672], ["Ga", 0.0035, 0.7527, 0.3682], ["In", 0.2527, 0.5016, 0.367], ["Ga", 0.4993, 0.2505, 0.3703], ["In", 0.7543, 0.009, 0.369], ["Ga", 0.5066, 0.7557, 0.3652], ["In", 0.7474, 0.5007, 0.3689], ["As", 0.1151, 0.125, 0.3216], ["As", 0.385, 0.375, 0.3216], ["As", 0.1151, 0.625, 0.3216], ["As", 0.385, 0.875, 0.3216], ["As", 0.6151, 0.125, 0.3216], ["As", 0.885, 0.375, 0.3216], ["As", 0.6151, 0.625, 0.3216], ["As", 0.885, 0.875, 0.3216], ["Ga", 0.0, 0.0, 0.2757], ["In", 0.25, 0.25, 0.2757], ["Ga", 0.0, 0.5, 0.2757], ["In", 0.25, 0.75, 0.2757], ["Ga", 0.5, 0.0, 0.2757], ["In", 0.75, 0.25, 0.2757], ["Ga", 0.5, 0.5, 0.2757], ["In", 0.75, 0.75, 0.2757], ["As", 0.1151, 0.375, 0.2297], ["As", 0.385, 0.125, 0.2297], ["As", 0.1151, 0.875, 0.2297], ["As", 0.385, 0.625, 0.2297], ["As", 0.6151, 0.375, 0.2297], ["As", 0.885, 0.125, 0.2297], ["As", 0.6151, 0.875, 0.2297], ["As", 0.885, 0.625, 0.2297], ["Ga", 0.0, 0.25, 0.1838], ["In", 0.25, 0.0, 0.1838], ["Ga", 0.0, 0.75, 0.1838], ["In", 0.25, 0.5, 0.1838], ["Ga", 0.5, 0.25, 0.1838], ["In", 0.75, 0.0, 0.1838], ["Ga", 0.5, 0.75, 0.1838], ["In", 0.75, 0.5, 0.1838], ["As", 0.1151, 0.125, 0.1378], ["As", 0.385, 0.375, 0.1378], ["As", 0.1151, 0.625, 0.1378], ["As", 0.385, 0.875, 0.1378], ["As", 0.6151, 0.125, 0.1378], ["As", 0.885, 0.375, 0.1378], ["As", 0.6151, 0.625, 0.1378], ["As", 0.885, 0.875, 0.1378], ["Ga", 0.9977, 0.0035, 0.0936], ["In", 0.2541, 0.2474, 0.0904], ["Ga", 0.9922, 0.5048, 0.0926], ["In", 0.2441, 0.7571, 0.0924], ["Ga", 0.4971, 0.0036, 0.0898], ["In", 0.7412, 0.262, 0.0895], ["Ga", 0.4979, 0.4987, 0.0903], ["In", 0.747, 0.7522, 0.0906], ["As", 0.1234, 0.3936, 0.0491], ["As", 0.3708, 0.1131, 0.0404], ["As", 0.1043, 0.8796, 0.0475], ["As", 0.3884, 0.6365, 0.047], ["As", 0.6028, 0.3787, 0.0369], ["As", 0.8968, 0.1428, 0.048], ["As", 0.6194, 0.8843, 0.0434], ["As", 0.8699, 0.6176, 0.0421], ["Ga", 0.0307, 0.2597, 0.0046], ["In", 0.2319, 0.9839, 0.9918], ["Ga", 0.9912, 0.7492, 0.0039], ["In", 0.2206, 0.5534, 0.0051], ["Ga", 0.4956, 0.2263, 0.9948], ["In", 0.7471, 0.0374, 0.0052], ["Ga", 0.4944, 0.7662, 0.999], ["In", 0.7097, 0.5361, 0.9894], ["Tm", 0.5697, 0.4697, 0.5461], ["O", 0.4111, 0.711, 0.6687], ["Tm", 0.3246, 0.4901, 0.8852], ["O", 0.9244, 0.4108, 0.4911], ["O", 0.1114, 0.6649, 0.9771], ["O", 0.2978, 0.2703, 0.6357], ["Ga", 0.0416, 0.1189, 0.5526], ["O", 0.8016, 0.0757, 0.7305], ["Ga", 0.5412, 0.2227, 0.7213], ["O", 0.1154, 0.5955, 0.4871], ["O", 0.4359, 0.1213, 0.6034], ["Tm", 0.1762, 0.1139, 0.7658], ["Tm", 0.6316, 0.1387, 0.9161], ["O", 0.7702, 0.6052, 0.6551], ["O", 0.1965, 0.0148, 0.8203], ["O", 0.966, 0.6117, 0.9032], ["O", 0.3318, 0.999, 0.7535], ["Tm", 0.6134, 0.0598, 0.8127], ["O", 0.7002, 0.3501, 0.8221], ["Tm", 0.5123, 0.7504, 0.5285], ["Tm", 0.8662, 0.9023, 0.5386], ["Ga", 0.2328, 0.8033, 0.5619], ["Ga", 0.5746, 0.8601, 0.8653], ["Ga", 0.9135, 0.8219, 0.8306], ["Tm", 0.1238, 0.5485, 0.6269], ["Ga", 0.8771, 0.6922, 0.682], ["Tm", 0.5864, 0.6896, 0.7023], ["Tm", 0.2552, 0.3396, 0.697], ["Tm", 0.0323, 0.8427, 0.6173], ["O", 0.9833, 0.5445, 0.5626], ["O", 0.2123, 0.7516, 0.7829], ["O", 0.6865, 0.3178, 0.5265], ["Tm", 0.0673, 0.7978, 0.7465], ["O", 0.9412, 0.2475, 0.559], ["O", 0.5484, 0.0903, 0.6911], ["Ga", 0.1681, 0.2254, 0.93], ["O", 0.157, 0.3846, 0.5175], ["O", 0.3839, 0.4743, 0.4994], ["O", 0.3194, 0.5362, 0.8175], ["Tm", 0.2606, 0.0838, 0.632], ["O", 0.6477, 0.8554, 0.6694], ["O", 0.8407, 0.3089, 0.6374], ["O", 0.3044, 0.7129, 0.5212], ["Tm", 0.1502, 0.0052, 0.8835], ["O", 0.829, 0.8153, 0.5965], ["Ga", 0.4602, 0.9862, 0.724], ["O", 0.786, 0.5489, 0.8384], ["Ga", 0.7779, 0.901, 0.6395], ["O", 0.2718, 0.5167, 0.6708], ["Ga", 0.2479, 0.3876, 0.8047], ["O", 0.1425, 0.1693, 0.5919], ["O", 0.0537, 0.1589, 0.8964], ["O", 0.6789, 0.8368, 0.5137], ["O", 0.5857, 0.9384, 0.755], ["O", 0.094, 0.3892, 0.5975], ["O", 0.3843, 0.9469, 0.6679], ["O", 0.6681, 0.3215, 0.7099], ["O", 0.1726, 0.6013, 0.8844], ["O", 0.897, 0.8585, 0.6762], ["O", 0.7638, 0.0574, 0.5438], ["O", 0.7217, 0.2877, 0.9093], ["O", 0.5456, 0.0714, 0.4961], ["Tm", 0.7468, 0.9038, 0.7309], ["Tm", 0.0511, 0.4515, 0.8973], ["Tm", 0.8438, 0.9121, 0.9124], ["O", 0.4718, 0.2548, 0.938], ["O", 0.4692, 0.425, 0.768], ["Tm", 0.0202, 0.2678, 0.6381], ["Ga", 0.0137, 0.6609, 0.5244], ["O", 0.6271, 0.2639, 0.6247], ["Ga", 0.3624, 0.7926, 0.9201], ["O", 0.2658, 0.8363, 0.8775], ["O", 0.279, 0.1246, 0.9084], ["O", 0.9389, 0.1156, 0.6622], ["Tm", 0.7039, 0.4324, 0.6459], ["O", 0.1408, 0.9515, 0.652], ["O", 0.1444, 0.166, 0.9826], ["O", 0.519, 0.8182, 0.9161], ["O", 0.3461, 0.3197, 0.8497], ["O", 0.0591, 0.9792, 0.7392], ["Ga", 0.7424, 0.4124, 0.8732], ["O", 0.4024, 0.8982, 0.4866], ["Tm", 0.0917, 0.7481, 0.9173], ["Tm", 0.8208, 0.5917, 0.7742], ["O", 0.9873, 0.9872, 0.5748], ["Ga", 0.4668, 0.2711, 0.6296], ["O", 0.5341, 0.1863, 0.7753], ["O", 0.162, 0.1645, 0.6896], ["O", 0.1167, 0.425, 0.8341], ["O", 0.1895, 0.7597, 0.7001], ["O", 0.2481, 0.2844, 0.7628], ["O", 0.5135, 0.4858, 0.8644], ["O", 0.169, 0.5163, 0.7547], ["Tm", 0.5229, 0.3249, 0.8209], ["Tm", 0.297, 0.6356, 0.7263], ["O", 0.311, 0.2031, 0.5266], ["O", 0.2084, 0.377, 0.923], ["O", 0.9797, 0.7021, 0.8034], ["O", 0.4797, 0.9408, 0.8317], ["O", 0.8655, 0.7083, 0.5212], ["Tm", 0.5076, 0.5903, 0.8027], ["O", 0.0794, 0.1085, 0.4954], ["Tm", 0.4074, 0.5643, 0.6254], ["Tm", 0.1454, 0.608, 0.8182], ["Tm", 0.7592, 0.2215, 0.5753], ["O", 0.723, 0.0446, 0.6294], ["O", 0.5744, 0.7125, 0.8452], ["Tm", 0.8782, 0.3017, 0.8065], ["O", 0.8963, 0.9131, 0.4742], ["O", 0.5504, 0.5212, 0.6743], ["O", 0.8084, 0.0715, 0.941], ["Ga", 0.0312, 0.4849, 0.729], ["O", 0.996, 0.8904, 0.8734], ["O", 0.6797, 0.9765, 0.877], ["Tm", 0.3953, 0.049, 0.5396], ["O", 0.9815, 0.6681, 0.634], ["O", 0.9755, 0.6362, 0.7224], ["Tm", 0.5413, 0.9888, 0.6319], ["O", 0.5094, 0.6323, 0.5763], ["O", 0.7152, 0.4919, 0.5841], ["O", 0.5251, 0.1688, 0.8613], ["O", 0.5312, 0.9246, 0.5677], ["O", 0.3636, 0.8372, 0.9763], ["Ga", 0.6364, 0.9837, 0.5285], ["O", 0.7922, 0.1334, 0.8158], ["O", 0.2584, 0.5314, 0.5779], ["O", 0.5928, 0.6621, 0.9733], ["O", 0.382, 0.6308, 0.9214], ["O", 0.0764, 0.7849, 0.5509], ["O", 0.4443, 0.3092, 0.6899], ["O", 0.6098, 0.1247, 0.9819], ["O", 0.0037, 0.1776, 0.7824], ["O", 0.9044, 0.3599, 0.8697], ["Tm", 0.2624, 0.3304, 0.5736], ["O", 0.2155, 0.7471, 0.6159], ["Ga", 0.3931, 0.2128, 0.8899], ["O", 0.9097, 0.4367, 0.7605], ["Ga", 0.5694, 0.4434, 0.7253], ["Ga", 0.8254, 0.6296, 0.8845], ["O", 0.4493, 0.3959, 0.5925], ["O", 0.9236, 0.8079, 0.9566], ["O", 0.7271, 0.5362, 0.9183], ["Ga", 0.8941, 0.0679, 0.7782], ["O", 0.799, 0.7777, 0.8685], ["O", 0.9806, 0.3324, 0.9562], ["Tm", 0.8943, 0.2243, 0.9163], ["Tm", 0.5587, 0.6297, 0.9059], ["Ga", 0.0537, 0.0419, 0.6874], ["O", 0.5788, 0.603, 0.4947], ["O", 0.7677, 0.7261, 0.7295], ["Tm", 0.8322, 0.629, 0.589], ["Ga", 0.2908, 0.8172, 0.6614], ["O", 0.8705, 0.9092, 0.7859], ["O", 0.069, 0.4079, 0.681], ["O", 0.4556, 0.6913, 0.751], ["Tm", 0.7666, 0.172, 0.6759], ["O", 0.2745, 0.9494, 0.5724], ["Tm", 0.3184, 0.8899, 0.8099], ["Ga", 0.2514, 0.5417, 0.5193], ["O", 0.6471, 0.5583, 0.7539], ["O", 0.1474, 0.9157, 0.9421], ["Ga", 0.01, 0.3916, 0.5438]]}, "structure_after_r2scan": {"lattice_angstrom": [[11.782, 0.0, 0.0], [0.0, 11.782, 0.0], [0.0, 0.0, 32.052]], "sites_fractional": [["Ga", 0.9938, 0.0067, 0.4553], ["In", 0.211, 0.2225, 0.4761], ["Ga", 0.0164, 0.4784, 0.4536], ["In", 0.2727, 0.7734, 0.4611], ["Ga", 0.4863, 0.9809, 0.4503], ["In", 0.7754, 0.2998, 0.4702], ["Ga", 0.4843, 0.5132, 0.4575], ["In", 0.7794, 0.7537, 0.4633], ["As", 0.13, 0.352, 0.4126], ["As", 0.373, 0.1312, 0.4178], ["As", 0.1185, 0.8767, 0.4152], ["As", 0.3803, 0.6362, 0.4107], ["As", 0.6102, 0.376, 0.4185], ["As", 0.8757, 0.1443, 0.4172], ["As", 0.6244, 0.8622, 0.4129], ["As", 0.8931, 0.6173, 0.4141], ["Ga", 0.9976, 0.2484, 0.3672], ["In", 0.2529, 0.0034, 0.3682], ["Ga", 0.0019, 0.7492, 0.3684], ["In", 0.2494, 0.4977, 0.3678], ["Ga", 0.4978, 0.2471, 0.3701], ["In", 0.7508, 0.0043, 0.3698], ["Ga", 0.5043, 0.7529, 0.3656], ["In", 0.7453, 0.4972, 0.3694], ["As", 0.1151, 0.125, 0.3216], ["As", 0.385, 0.375, 0.3216], ["As", 0.1151, 0.625, 0.3216], ["As", 0.385, 0.875, 0.3216], ["As", 0.6151, 0.125, 0.3216], ["As", 0.885, 0.375, 0.3216], ["As", 0.6151, 0.625, 0.3216], ["As", 0.885, 0.875, 0.3216], ["Ga", 0.0, 0.0, 0.2757], ["In", 0.25, 0.25, 0.2757], ["Ga", 0.0, 0.5, 0.2757], ["In", 0.25, 0.75, 0.2757], ["Ga", 0.5, 0.0, 0.2757], ["In", 0.75, 0.25, 0.2757], ["Ga", 0.5, 0.5, 0.2757], ["In", 0.75, 0.75, 0.2757], ["As", 0.1151, 0.375, 0.2297], ["As", 0.385, 0.125, 0.2297], ["As", 0.1151, 0.875, 0.2297], ["As", 0.385, 0.625, 0.2297], ["As", 0.6151, 0.375, 0.2297], ["As", 0.885, 0.125, 0.2297], ["As", 0.6151, 0.875, 0.2297], ["As", 0.885, 0.625, 0.2297], ["Ga", 0.0, 0.25, 0.1838], ["In", 0.25, 0.0, 0.1838], ["Ga", 0.0, 0.75, 0.1838], ["In", 0.25, 0.5, 0.1838], ["Ga", 0.5, 0.25, 0.1838], ["In", 0.75, 0.0, 0.1838], ["Ga", 0.5, 0.75, 0.1838], ["In", 0.75, 0.5, 0.1838], ["As", 0.1151, 0.125, 0.1378], ["As", 0.385, 0.375, 0.1378], ["As", 0.1151, 0.625, 0.1378], ["As", 0.385, 0.875, 0.1378], ["As", 0.6151, 0.125, 0.1378], ["As", 0.885, 0.375, 0.1378], ["As", 0.6151, 0.625, 0.1378], ["As", 0.885, 0.875, 0.1378], ["Ga", 0.997, 0.0032, 0.0934], ["In", 0.2518, 0.2505, 0.0904], ["Ga", 0.0019, 0.497, 0.0907], ["In", 0.2458, 0.7539, 0.0924], ["Ga", 0.4996, 0.0006, 0.0905], ["In", 0.7411, 0.2618, 0.0894], ["Ga", 0.4975, 0.4982, 0.0901], ["In", 0.7527, 0.7457, 0.0907], ["As", 0.1398, 0.3988, 0.0442], ["As", 0.3696, 0.109, 0.0437], ["As", 0.1004, 0.8717, 0.0485], ["As", 0.3892, 0.6349, 0.0487], ["As", 0.5994, 0.3749, 0.0369], ["As", 0.8988, 0.1436, 0.0484], ["As", 0.6224, 0.8782, 0.0454], ["As", 0.8739, 0.6081, 0.0422], ["Ga", 0.0381, 0.2566, 0.0058], ["In", 0.2308, 0.9791, 0.9971], ["Ga", 0.0015, 0.7327, 0.0038], ["In", 0.2586, 0.5462, 0.9919], ["Ga", 0.4933, 0.2143, 0.9961], ["In", 0.7496, 0.0291, 0.0083], ["Ga", 0.4944, 0.7626, 0.001], ["In", 0.7097, 0.5317, 0.991], ["Tm", 0.5648, 0.4485, 0.5458], ["O", 0.4051, 0.6835, 0.6735], ["Tm", 0.3137, 0.4486, 0.8859], ["O", 0.9246, 0.3946, 0.4904], ["O", 0.121, 0.6529, 0.9766], ["O", 0.2962, 0.2443, 0.6368], ["Ga", 0.0405, 0.0961, 0.5531], ["O", 0.7979, 0.0466, 0.7319], ["Ga", 0.5393, 0.192, 0.723], ["O", 0.1162, 0.5768, 0.4877], ["O", 0.4324, 0.0941, 0.6048], ["Tm", 0.1743, 0.0841, 0.7653], ["Tm", 0.6228, 0.1123, 0.9193], ["O", 0.7726, 0.5704, 0.6553], ["O", 0.1932, 0.9846, 0.8197], ["O", 0.9555, 0.587, 0.9035], ["O", 0.3293, 0.968, 0.7538], ["Tm", 0.607, 0.0246, 0.8149], ["O", 0.6941, 0.3126, 0.8248], ["Tm", 0.5087, 0.7307, 0.5296], ["Tm", 0.8625, 0.8813, 0.5401], ["Ga", 0.2313, 0.7784, 0.5637], ["Ga", 0.5544, 0.8264, 0.8708], ["Ga", 0.9079, 0.7903, 0.8319], ["Tm", 0.1237, 0.5242, 0.6282], ["Ga", 0.8747, 0.6583, 0.6835], ["Tm", 0.5767, 0.6631, 0.7074], ["Tm", 0.253, 0.3121, 0.6978], ["Tm", 0.0287, 0.8154, 0.6185], ["O", 0.9829, 0.5218, 0.5622], ["O", 0.2022, 0.7196, 0.7823], ["O", 0.6829, 0.2994, 0.5248], ["Tm", 0.0548, 0.7685, 0.7469], ["O", 0.9398, 0.2268, 0.5581], ["O", 0.5471, 0.0599, 0.6926], ["Ga", 0.1617, 0.1925, 0.9301], ["O", 0.1577, 0.3639, 0.5176], ["O", 0.3848, 0.4571, 0.4993], ["O", 0.315, 0.5078, 0.8188], ["Tm", 0.2573, 0.0573, 0.6329], ["O", 0.6419, 0.821, 0.6711], ["O", 0.8362, 0.2815, 0.6372], ["O", 0.3045, 0.6932, 0.5219], ["Tm", 0.1385, 0.9778, 0.8808], ["O", 0.8287, 0.7863, 0.5974], ["Ga", 0.4582, 0.9553, 0.7246], ["O", 0.7749, 0.5167, 0.8405], ["Ga", 0.772, 0.8645, 0.6411], ["O", 0.2695, 0.4892, 0.6719], ["Ga", 0.2416, 0.3611, 0.8033], ["O", 0.1405, 0.1461, 0.5926], ["O", 0.0418, 0.1272, 0.8997], ["O", 0.6772, 0.8186, 0.5138], ["O", 0.5818, 0.9034, 0.756], ["O", 0.0918, 0.366, 0.598], ["O", 0.3808, 0.9183, 0.6686], ["O", 0.6652, 0.2925, 0.7115], ["O", 0.1675, 0.5699, 0.8866], ["O", 0.8925, 0.8257, 0.6783], ["O", 0.7591, 0.0377, 0.5456], ["O", 0.7131, 0.2634, 0.9124], ["O", 0.5419, 0.0542, 0.4979], ["Tm", 0.7451, 0.873, 0.7313], ["Tm", 0.042, 0.424, 0.8992], ["Tm", 0.8343, 0.8851, 0.9137], ["O", 0.4627, 0.2207, 0.9387], ["O", 0.4642, 0.3945, 0.7698], ["Tm", 0.0157, 0.2435, 0.6382], ["Ga", 0.0123, 0.6401, 0.5247], ["O", 0.6244, 0.2325, 0.6253], ["Ga", 0.3263, 0.8307, 0.9261], ["O", 0.2481, 0.8059, 0.8752], ["O", 0.2717, 0.0897, 0.9089], ["O", 0.937, 0.0905, 0.6633], ["Tm", 0.6976, 0.4041, 0.6466], ["O", 0.1378, 0.9236, 0.6529], ["O", 0.1383, 0.1456, 0.9843], ["O", 0.4734, 0.7814, 0.9173], ["O", 0.3388, 0.2847, 0.8498], ["O", 0.0547, 0.9511, 0.7394], ["Ga", 0.7327, 0.3839, 0.8747], ["O", 0.3973, 0.8841, 0.4863], ["Tm", 0.0862, 0.7179, 0.9156], ["Tm", 0.8168, 0.5594, 0.776], ["O", 0.9857, 0.9649, 0.5758], ["Ga", 0.4645, 0.2433, 0.6307], ["O", 0.5321, 0.1528, 0.7769], ["O", 0.1622, 0.135, 0.6908], ["O", 0.1158, 0.3954, 0.8365], ["O", 0.1796, 0.7294, 0.7006], ["O", 0.2453, 0.254, 0.7632], ["O", 0.5027, 0.4537, 0.8676], ["O", 0.1662, 0.4806, 0.7567], ["Tm", 0.5155, 0.2916, 0.8224], ["Tm", 0.2905, 0.6088, 0.7288], ["O", 0.3096, 0.1827, 0.5273], ["O", 0.1992, 0.3412, 0.9225], ["O", 0.9727, 0.6686, 0.8056], ["O", 0.4716, 0.9075, 0.8335], ["O", 0.8655, 0.6894, 0.5209], ["Tm", 0.5022, 0.5601, 0.8069], ["O", 0.0794, 0.0906, 0.4959], ["Tm", 0.4059, 0.5418, 0.6272], ["Tm", 0.1403, 0.5785, 0.82], ["Tm", 0.7563, 0.2051, 0.5743], ["O", 0.7202, 0.0087, 0.6324], ["O", 0.5634, 0.6777, 0.8532], ["Tm", 0.8725, 0.2661, 0.8096], ["O", 0.8943, 0.8995, 0.4753], ["O", 0.5471, 0.4962, 0.6771], ["O", 0.8, 0.0454, 0.943], ["Ga", 0.0271, 0.4503, 0.7311], ["O", 0.9886, 0.8635, 0.8743], ["O", 0.6598, 0.9399, 0.8849], ["Tm", 0.3906, 0.0265, 0.5403], ["O", 0.9797, 0.6398, 0.6353], ["O", 0.9705, 0.6011, 0.7247], ["Tm", 0.5384, 0.9602, 0.6326], ["O", 0.5072, 0.6112, 0.5773], ["O", 0.7109, 0.4634, 0.5846], ["O", 0.5188, 0.1355, 0.8628], ["O", 0.5281, 0.901, 0.5677], ["O", 0.3693, 0.8499, 0.9825], ["Ga", 0.6331, 0.964, 0.5289], ["O", 0.7893, 0.0902, 0.819], ["O", 0.2591, 0.5071, 0.5784], ["O", 0.5944, 0.6606, 0.9747], ["O", 0.3675, 0.5492, 0.9397], ["O", 0.0753, 0.7603, 0.553], ["O", 0.4433, 0.2795, 0.6915], ["O", 0.61, 0.1147, 0.9861], ["O", 0.9998, 0.1456, 0.7843], ["O", 0.897, 0.3303, 0.8722], ["Tm", 0.2609, 0.3072, 0.5749], ["O", 0.2168, 0.7183, 0.6172], ["Ga", 0.3851, 0.1791, 0.8902], ["O", 0.9078, 0.4036, 0.7643], ["Ga", 0.565, 0.4135, 0.7273], ["Ga", 0.8115, 0.6025, 0.8859], ["O", 0.4502, 0.3729, 0.5947], ["O", 0.9328, 0.7919, 0.9566], ["O", 0.7128, 0.5175, 0.9214], ["Ga", 0.8923, 0.0343, 0.7789], ["O", 0.7919, 0.7506, 0.8689], ["O", 0.9774, 0.3178, 0.9571], ["Tm", 0.8863, 0.2013, 0.9216], ["Tm", 0.5317, 0.5966, 0.9137], ["Ga", 0.051, 0.0151, 0.6879], ["O", 0.5787, 0.5857, 0.4957], ["O", 0.765, 0.6935, 0.731], ["Tm", 0.8313, 0.5995, 0.5894], ["Ga", 0.2846, 0.7906, 0.6638], ["O", 0.8739, 0.8737, 0.785], ["O", 0.0664, 0.378, 0.6824], ["O", 0.4463, 0.6668, 0.7569], ["Tm", 0.7632, 0.1414, 0.676], ["O", 0.2723, 0.9246, 0.574], ["Tm", 0.3129, 0.8553, 0.8088], ["Ga", 0.2513, 0.5201, 0.5199], ["O", 0.6397, 0.5299, 0.7572], ["O", 0.179, 0.8908, 0.9419], ["Ga", 0.0106, 0.37, 0.5434]]}, "definitions": "The barrier for holes is the channel's valence edge less the insulator's, and that for electrons is the insulator's conduction edge less the channel's. By our own rule, the glass's valence edge passes over one filled level for every 20 anions, which in oxides usually puts it 0.2 to 0.7 eV under the highest, and with nitrogen can put it further. Its conduction edge passes over up to as many empty levels that are spread over fewer than ten atoms.", "run_times": ["r²SCAN and HSE06 on the channel's crystal in our DFT code (8 atoms): 279 s on 16 vCPUs (AMD EPYC).", "melt, quench and vibrations of the glass with PET-MAD, 6 runs (105 atoms): 3,991 to 8,669 s each on 4 vCPUs (AMD EPYC).", "r²SCAN relaxation of the glass in our DFT code, 6 runs (105 atoms): 223 to 891 s each on 16 vCPUs (AMD EPYC, Intel Xeon).", "levels of the glass in our DFT code, once with HSE06 and twice with dielectric-dependent PBE0, 6 runs (105 atoms): 265 to 707 s each on 16 vCPUs (AMD EPYC, Intel Xeon).", "melt and quench of the insulator on the channel with PET-MAD, 10 runs (250 atoms): 590 to 1,364 s each on 16 vCPUs (AMD EPYC, Intel Xeon).", "r²SCAN relaxation of the stack in our DFT code, 10 runs (250 atoms): 371 to 1,033 s each on 16 vCPUs (AMD EPYC, Intel Xeon)."]}